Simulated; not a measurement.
{"molecule": "OsH2", "what": "How osmium dihydride ionises, takes up an electron and breaks into ions, in the gas", "formula": "H2Os", "about": "Each species is calculated as one molecule in vacuum, in its lowest form found. Molecules are chosen to fill series, and some have never been made.", "series": ["The ions of MH2, in the gas", "The ions of OsX2, in the gas", "The ions of OsHₙ, in the gas", "Ions by the loss of H from MH2, in the gas", "Ions by the loss of X from OsX2, in the gas", "Ions by the loss of H from OsHₙ, in the gas"], "method": {"program": "PySCF 2.15.1, with density fitting. Our own code converges most of its orbitals, by direct minimisation, moves the atoms, and does some of its sums in a faster order.", "structures": "Relaxed in ωB97X-D3(BJ) and def2-TZVP (def2-SVP on C and H past 12 atoms), with core potentials beyond Kr, and with diffuse s and p functions for an anion. Differences of its forces gave the harmonic vibrations. Hirshfeld's charges and spins rest on spherical, spin-restricted Hartree–Fock atoms in their ground configurations, with fractional fillings.", "search": "A neutral's shapes, conformers and spins were searched with the learned potential OrbMol-v2, and then with DFT. Each ion was relaxed in its likely spins, first in def2-SVP, from the neutral's structure, from forms that the potential proposed and, with up to 8 atoms, from stretched and bent ones. It's the lowest form that any start reached, even if its bonds changed. Other isomers weren't searched for, and may lie lower.", "energies": "Differences of single points on those structures, with all electrons and scalar relativity (X2C), in x2c-TZVPPall with diffuse s, p and d functions (on H, x2c-TZVPall with a diffuse s). Each electronic state is the lowest found in ωB97X-D3(BJ), and the other methods start from it. Open shells are unrestricted, and so is a singlet where that was found to lower it. The main method is ωB97M-V, whose VV10 term is added after convergence, and B2GP-PLYP is a double hybrid. Each species has the spin that is lowest in ωB97M-V, unless all three other functionals put another lower. PBE0, and r²SCAN more so, tend to spread a hole or an extra electron too widely, which makes such ions too stable. An anion counts only if it holds its electron, in ωB97M-V and at its own structure, since the energy of one that doesn't depends on the basis.", "CCSD(T)": "On BHandHLYP's determinant of the same state, in x2c-QZVPPall with diffuse s to f functions (on H, x2c-TZVPPall with diffuse s and p). The empty orbitals are cut to the natural ones with fillings over about 10⁻⁴, and MP2 adds the rest. The valence is correlated, with the outer core of groups 1 to 12 and the filled d shell of groups 13 and 14. It isn't extrapolated to a complete basis.", "shared_terms": "Every method's value includes the same spin–orbit shift, from two-component X2C with Boettger's screening, in a split-valence basis, with 30% exact and 70% non-collinear Slater exchange, whose spin part is scaled where a transition metal's spin would otherwise change. In tests that scaling itself lowered a state by up to 0.14 eV (2% of an ionisation energy), and which states had it isn't recorded. The shift can also miss much of a degenerate level's lowering, which matters most in small radicals of heavy metals. Adiabatic values and thresholds are for 0 K, with the same unscaled zero-point energies. Vertical ones have none. An affinity is positive where the anion lies below the neutral."}, "checks_against_measurements": ["On 24 measured vertical ionisation energies of transition metals' compounds (d⁰ and d¹⁰ halides and oxides, metallocenes and two carbonyls), ωB97M-V is off by a mean of 0.22 eV (2.3%), which passes the limit of 5% that was set beforehand, as do its trends. It had no case like this one, so this counts as unchecked.", "On 23 measured adiabatic ionisation energies of transition metals' compounds (small oxides, carbonyls, Cp compounds and three monofluorides), ωB97M-V is off by a mean of 0.22 eV (2.9%), which passes the limit of 5% that was set beforehand, as do its trends. It had no case like this one, so this counts as unchecked.", "On 36 measured adiabatic electron affinities of transition metals' compounds (mostly oxides and carbonyls, with only two halides), ωB97M-V is off by a mean of 0.20 eV (9.8%), which passes the limit of 12% that was set beforehand, as do its trends. It had no case like this one, so this counts as unchecked.", "On 14 measured vertical detachment energies (two thirds of them of metal halides' closed-shell anions), ωB97M-V is off by a mean of 0.13 eV (2.7%), but that is too few to judge. It gave no value for 1 more. Its mean signed error is -2.0%, and its largest is 0.22 eV. Its differences between related molecules are 17% off, and 5 of the 5 that are clearly not zero have the right sign. The other methods' mean errors are PBE0-D3(BJ) 11.1% on 14, r²SCAN-D4 15.0% on 14, B2GP-PLYP-D3(BJ) 5.4% on 14, CCSD(T) 1.2% on 14.", "On 16 measured thresholds of dissociative ionisation (of halomethanes, three hydrides and three carbonyls), ωB97M-V is off by a mean of 0.25 eV (2.1%), which passes the limit of 3% that was set beforehand, as do its trends. It had no case like this one, so this counts as unchecked.", "Vertical affinities and the other thresholds have no check of their own."], "check_of_the_search": "120 of these molecules, of up to 25 atoms, were drawn at random and calculated again from other starts, with twice the search. Of 63 main-group ones, 59 kept their ionisation energies and adiabatic affinity within 0.05 eV (about 0.5% of an ionisation energy), and in 1 a value changed by over 0.2 eV or only one search found the ion. Of 57 with a transition metal, 54 kept their ionisation energies and adiabatic affinity within 0.05 eV (about 0.5% of an ionisation energy), and in none a value changed by over 0.2 eV or only one search found the ion.", "check_in_a_second_code": "Psi4 1.11 repeated ωB97M-V's single points for 56 small molecules drawn at random, from its own first guess and with no search for the electronic state. Of 99 adiabatic ionisation energies and affinities, 88 agree within 0.02 eV (about 0.2% of an ionisation energy, or 1% of an affinity), and 9 differ by over 0.1 eV. In 8 of those Psi4's total energies are the higher, as they would be if it stopped in a higher state. The median difference is 0.3 meV. ", "doubts": ["Some of these results are doubtful; see the notes after them."], "ionisation": {"vertical_ionisation_energy": {"eV": {"ωB97M-V": 8.38, "PBE0-D3(BJ)": 8.35, "r²SCAN-D4": 8.43, "B2GP-PLYP-D3(BJ)": 8.38, "CCSD(T)": 8.29}, "agreement": "They agree on its sign, and span 0.14 eV (2% of ωB97M-V's).", "of_which_eV": {"spin–orbit": 0.11}}, "adiabatic_ionisation_energy": {"eV": {"ωB97M-V": 8.33, "PBE0-D3(BJ)": 8.34, "r²SCAN-D4": 8.48, "B2GP-PLYP-D3(BJ)": 8.33, "CCSD(T)": 8.3}, "agreement": "They agree on its sign, and span 0.18 eV (2% of ωB97M-V's).", "of_which_eV": {"zero-point": 0.0, "spin–orbit": 0.16}}, "the_ion's_relaxation_from_the_neutral's_structure_in_ωB97M-V_eV": -0.1, "the_orbital_that_is_emptied_in_ωB97M-V": {"percent_on": {"Os 5d": 98}, "rms_radius_Å": 1.1, "without_that_electron_it_is_a": "quartet"}}, "attachment": {"vertical_electron_affinity": {"eV": {"ωB97M-V": 0.7, "PBE0-D3(BJ)": 0.72, "r²SCAN-D4": 0.8, "B2GP-PLYP-D3(BJ)": 0.59, "CCSD(T)": 0.91}, "agreement": "They agree on its sign, and span 0.32 eV (46% of ωB97M-V's).", "of_which_eV": {"spin–orbit": 0.01}}, "adiabatic_electron_affinity": {"eV": {"ωB97M-V": 1.44, "PBE0-D3(BJ)": 1.24, "r²SCAN-D4": 1.21, "B2GP-PLYP-D3(BJ)": 1.34, "CCSD(T)": 1.43}, "agreement": "They agree on its sign, and span 0.23 eV (16% of ωB97M-V's).", "of_which_eV": {"zero-point": 0.1, "spin–orbit": 0.06}}, "anion's_vertical_detachment_energy": {"eV": {"ωB97M-V": 2.11, "PBE0-D3(BJ)": 2.02, "r²SCAN-D4": 2.18, "B2GP-PLYP-D3(BJ)": 2.11, "CCSD(T)": 2.11}, "agreement": "They agree on its sign, and span 0.16 eV (8% of ωB97M-V's).", "of_which_eV": {"spin–orbit": 0.02}}, "the_ion's_relaxation_from_the_neutral's_structure_in_ωB97M-V_eV": -0.6, "the_extra_electron's_orbital_in_the_relaxed_anion_in_ωB97M-V": {"percent_on": {"Os 5d": 49, "Os 6s": 48}, "rms_radius_Å": 1.7, "without_that_electron_it_is_a": "quintet"}}, "breaking": {"a_threshold_is": "The least energy that an electron has to bring, for two parts at rest in their lowest forms. An ion can appear later than that, since no barrier or rate of breaking is calculated, and attachment happens only at the molecule's resonances, which aren't calculated either. A negative threshold means that the step gives out energy. To break a bond into neutrals or an ion pair, an electron usually has to excite the molecule first, which can take several eV more than the energy given. Only the breaks that are listed were calculated, and another, such as one within a ligand or the loss of H2 or HX, may need less.", "breaks": [{"parts": [{"species": "OsH", "name": "osmium monohydride", "spins": {"OsH": "quartet", "OsH⁺": "quintet", "OsH⁻": "triplet"}, "in_ωB97M-V_eV": {"adiabatic ionisation energy": 8.34, "adiabatic electron affinity": 0.76}}, {"species": "H", "name": "hydrogen atom", "spins": {"H": "doublet", "H⁺": "singlet", "H⁻": "singlet"}, "in_ωB97M-V_eV": {"adiabatic ionisation energy": 13.45, "adiabatic electron affinity": 0.76}}], "thresholds": [{"bond dissociation energy at 0 K": "OsH2 → OsH + H", "eV": {"ωB97M-V": 2.72, "PBE0-D3(BJ)": 2.86, "r²SCAN-D4": 3.02, "B2GP-PLYP-D3(BJ)": 2.72, "CCSD(T)": 2.77}, "agreement": "They agree on its sign, and span 0.30 eV (11% of ωB97M-V's).", "of_which_eV": {"zero-point": -0.18, "spin–orbit": -0.01}}, {"dissociative ionisation": "e⁻ + OsH2 → OsH⁺ + H + 2 e⁻", "eV": {"ωB97M-V": 11.06, "PBE0-D3(BJ)": 10.97, "r²SCAN-D4": 11.18, "B2GP-PLYP-D3(BJ)": 10.95, "CCSD(T)": 10.9}, "agreement": "They agree on its sign, and span 0.28 eV (3% of ωB97M-V's).", "of_which_eV": {"zero-point": -0.18, "spin–orbit": 0.08}, "dissociation_energy_of_OsH2⁺_into_these_in_ωB97M-V_eV": 2.73}, {"dissociative ionisation": "e⁻ + OsH2 → OsH + H⁺ + 2 e⁻", "eV": {"ωB97M-V": 16.17, "PBE0-D3(BJ)": 16.49, "r²SCAN-D4": 16.63, "B2GP-PLYP-D3(BJ)": 16.3, "CCSD(T)": 16.37}, "agreement": "They agree on its sign, and span 0.46 eV (3% of ωB97M-V's).", "of_which_eV": {"zero-point": -0.18, "spin–orbit": -0.01}, "dissociation_energy_of_OsH2⁺_into_these_in_ωB97M-V_eV": 7.84}, {"dissociative attachment": "e⁻ + OsH2 → OsH⁻ + H", "eV": {"ωB97M-V": 1.96, "PBE0-D3(BJ)": 1.94, "r²SCAN-D4": 2.01, "B2GP-PLYP-D3(BJ)": 1.96, "CCSD(T)": 1.79}, "agreement": "They agree on its sign, and span 0.22 eV (11% of ωB97M-V's).", "of_which_eV": {"zero-point": -0.19, "spin–orbit": -0.01}, "dissociation_energy_of_OsH2⁻_into_these_in_ωB97M-V_eV": 3.41}, {"dissociative attachment": "e⁻ + OsH2 → OsH + H⁻", "eV": {"ωB97M-V": 1.96, "PBE0-D3(BJ)": 2.27, "r²SCAN-D4": 2.34, "B2GP-PLYP-D3(BJ)": 2.21, "CCSD(T)": 2.05}, "agreement": "They agree on its sign, and span 0.38 eV (19% of ωB97M-V's).", "of_which_eV": {"zero-point": -0.18, "spin–orbit": -0.01}, "dissociation_energy_of_OsH2⁻_into_these_in_ωB97M-V_eV": 3.4}, {"ion pair": "e⁻ + OsH2 → OsH⁺ + H⁻ + e⁻", "eV": {"ωB97M-V": 10.3, "PBE0-D3(BJ)": 10.38, "r²SCAN-D4": 10.5, "B2GP-PLYP-D3(BJ)": 10.45, "CCSD(T)": 10.18}, "agreement": "They agree on its sign, and span 0.32 eV (3% of ωB97M-V's).", "of_which_eV": {"zero-point": -0.18, "spin–orbit": 0.08}}]}], "notes": ["In ωB97M-V the lowest dissociative ionisation here is e⁻ + OsH2 → OsH⁺ + H + 2 e⁻, at 11.06 eV. It's the lowest in the other methods too.", "In ωB97M-V the lowest dissociative attachment here is e⁻ + OsH2 → OsH + H⁻, at 1.96 eV. Another is lower in PBE0-D3(BJ), r²SCAN-D4, B2GP-PLYP-D3(BJ) and CCSD(T)."]}, "structures": [{"species": "OsH2", "spin": "triplet", "⟨S²⟩_in_ωB97M-V": 2.01, "spins_relaxed": ["singlet", "triplet", "quintet"], "electronic_energies_of_other_low_spins_over_this_one_eV": {"singlet": {"ωB97M-V": 0.34, "PBE0-D3(BJ)": 0.36, "r²SCAN-D4": 0.31, "B2GP-PLYP-D3(BJ)": 0.35, "note": "This is a mixture of spins (⟨S²⟩ is 1.00 in ωB97M-V), so the pure singlet's gap may differ much. It's probably about twice as large."}}, "starts_relaxed": {"by the learned potential": 30, "by DFT": 15}, "in_ωB97X-D3(BJ)": {"parts": [{"part": "Os", "count": 1, "Hirshfeld_charge_e": 0.15, "Hirshfeld_spin": 2.01}, {"part": "H", "count": 2, "distances_Å": {"Os–H": 1.591}, "Hirshfeld_charge_e": -0.07, "Hirshfeld_spin": -0.01}], "angles_degrees": {"H–Os–H": [106]}, "zero_point_energy_eV": 0.321, "harmonic_wavenumbers_cm⁻¹": "687 2234 2260", "atoms_Å": "Os 0.000 0.000 0.000; H -0.111 -1.568 0.241; H 1.303 0.471 0.782"}}, {"species": "OsH2⁺", "spin": "quartet", "⟨S²⟩_in_ωB97M-V": 3.76, "spins_relaxed": ["doublet", "quartet", "sextet"], "starts_relaxed": {"by the learned potential": 54, "by DFT": 17}, "in_ωB97X-D3(BJ)": {"parts": [{"part": "Os", "count": 1, "Hirshfeld_charge_e": 0.82, "Hirshfeld_spin": 2.98}, {"part": "H", "count": 2, "distances_Å": {"Os–H": 1.621}, "Hirshfeld_charge_e": 0.09, "Hirshfeld_spin": 0.01}], "angles_degrees": {"H–Os–H": [38]}, "zero_point_energy_eV": 0.321, "harmonic_wavenumbers_cm⁻¹": "684 2214 2281", "atoms_Å": "Os 0.000 0.000 0.000; H 0.641 -1.290 0.743; H 1.231 -0.454 0.952"}}, {"species": "OsH2⁻", "spin": "quartet", "⟨S²⟩_in_ωB97M-V": 3.77, "spins_relaxed": ["doublet", "quartet", "sextet"], "electronic_energies_of_other_low_spins_over_this_one_eV": {"doublet": {"ωB97M-V": 0.58, "PBE0-D3(BJ)": 0.38, "r²SCAN-D4": 0.27, "B2GP-PLYP-D3(BJ)": 0.6}}, "starts_relaxed": {"by the learned potential": 40, "by DFT": 15}, "in_ωB97X-D3(BJ)": {"parts": [{"part": "Os", "count": 1, "Hirshfeld_charge_e": -0.51, "Hirshfeld_spin": 2.94}, {"part": "H", "count": 2, "distances_Å": {"Os–H": 1.763}, "Hirshfeld_charge_e": -0.24, "Hirshfeld_spin": 0.03}], "angles_degrees": {"H–Os–H": [179]}, "zero_point_energy_eV": 0.225, "harmonic_wavenumbers_cm⁻¹": "138 140 1515 1829", "atoms_Å": "Os 0.000 0.000 0.000; H -0.983 -1.406 -0.403; H 1.016 1.390 0.376"}}], "notes_on_the_results": {"doubts": ["The quintet of OsH⁻ lies too close to its triplet to be sure of its spin.", "In the reference determinant of CCSD(T), OsH⁻ is a mixture of spins (⟨S²⟩ is 2.25, against 2.00 for a pure triplet), which makes CCSD(T) and B2GP-PLYP-D3(BJ) less sure.", "In the reference determinant of CCSD(T), OsH2⁻ at the neutral's structure is a mixture of spins (⟨S²⟩ is 1.06, against 0.75 for a pure doublet), which makes CCSD(T) and B2GP-PLYP-D3(BJ) less sure."]}, "run_times": ["search over shapes, conformers and spins, with the learned potential OrbMol-v2, 2 runs (2 to 3 atoms): 11 to 14 s each on 4 vCPUs (AMD EPYC).", "ωB97X-D3(BJ) relaxations of a neutral species, with its vibrations, and its single points in four functionals and with spin–orbit coupling, and its ions at that structure, its Hartree–Fock orbitals and its dipole in small fields, in PySCF, 3 runs (1 to 3 atoms): 6 to 361 s each on 4 vCPUs (AMD EPYC).", "CCSD(T) in a quadruple-zeta basis, in PySCF, 9 runs (1 to 3 atoms): 4 to 166 s each on 4 vCPUs (AMD EPYC, Intel Xeon).", "search over the ions' shapes, conformers and spins, with the learned potential OrbMol-v2 (3 atoms): 36 s on 4 vCPUs (AMD EPYC).", "ωB97X-D3(BJ) relaxations of a cation, with its vibrations, and its single points in four functionals and with spin–orbit coupling, in PySCF, 3 runs (1 to 3 atoms): 4 to 254 s each on 4 vCPUs (AMD EPYC).", "ωB97X-D3(BJ) relaxations of an anion, with its vibrations, and its single points in four functionals and with spin–orbit coupling, in PySCF, 3 runs (1 to 3 atoms): 4 to 331 s each on 4 vCPUs (AMD EPYC)."]}